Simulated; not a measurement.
{"formula": "Ti3Nb2B6", "space_group": "Cmmm", "property": "Bader charges", "method": {"name": "r²SCAN, with Bader's analysis of the density", "program": "our DFT code", "known_error": "In our tests on over 100 crystals, our DFT code's and VASP's mean charges of an element differed by 0.01 e in the median, and by about 0.3 e at most, in perchlorates, where our DFT code's match a calculation with all the electrons."}, "notes": ["Sites are numbered by element in the order of the structure's list, and are given only where an element's atoms differ by 0.05 e or more.", "A Bader charge is not an oxidation state: in a salt it's usually smaller, and in an alloy it also counts how the atoms share the space.", "Our own script averages the atoms' charges, and gives any maximum of the density on a bond between two like atoms of a non-metal or metalloid to those atoms.", "Electrons between the atoms, as in an electride, count as an atom's unless the density has a maximum there."], "values": {"mean_charges_e": {"Ti": 1.45, "Nb": 0.93, "B": -1.03}, "charges_of_unlike_sites_e": {"Ti1": 1.54, "Ti2": 1.4, "B1": -1.21, "B2": -1.09, "B3": -0.8}, "mean_basin_volumes_Å3": {"Ti": 9.0, "Nb": 13.8, "B": 9.8}}, "structure": {"cell": {"a": 3.074, "b": 22.52, "c": 3.282}, "sites": [["Ti", "2a", 0, 0, 0], ["Ti", "4j", 0, 0.1951, 0.5], ["Nb", "4i", 0, 0.3852, 0], ["B", "4i", 0, 0.2716, 0], ["B", "4j", 0, 0.0808, 0.5], ["B", "4j", 0, 0.4611, 0.5]], "relaxed_in": "r²SCAN", "starting_structure": "a calculated one from the Open Quantum Materials Database"}, "ground_state": {"method": "r²SCAN", "program": "our DFT code", "energy_above_hull_meV_per_atom": 10, "magnetic_order": "none"}, "notes_on_the_results": {"notes": ["The remaining notes are on the crystal's structure and ground state.", "Another structure of this formula, one from OQMD in space group Cmmm too but with its atoms arranged differently, lies 9 meV per atom below the crystal."]}, "run_times": {"this_property": ["Our DFT code, r²SCAN single point with Bader charges (11 atoms, 960 k-points): 13 s on 16 vCPUs (AMD EPYC)."]}}